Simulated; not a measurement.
{"what": "One Ar atom of 25 eV hits bare Cu(100), along the normal, as an ion from a plasma would", "aimed_at": "point 1 of an evenly scattered sequence", "series": "Other records change one of the energy, the projectile, the angle, the aim and the surface.", "method": "Born–Oppenheimer dynamics on r²SCAN forces from plane-wave PAW DFT in VASP, at a cutoff of 400 eV, with the PAW files Cu and Ar_GW, the Γ point, Gaussian smearing of 0.2 eV and no dipole correction. Our script moved the atoms by velocity Verlet, with a varying time step. The slab was relaxed in r²SCAN, to forces of 0.04 eV/Å, and starts at rest, with no thermal or zero-point motion. The Ar arrives as a neutral atom with 25 eV far from the surface, and stands for an ion that has been neutralised on its way in. The atoms at the slab's back are on weak springs, with friction and a mass of at least 16 daltons, so that they take up the shock as a deep solid would. Atoms over 5.3 Å to the side of the first contact have a weaker friction, which takes up what would have spread sideways, unless the projectile has touched them or they're off their sites. Spin-polarised states are tried as atoms come loose, but only for H and for those with two or more unpaired electrons when free, and not always for fast ones, which can be taken out from 1 Å beyond a bond's length. If a trial's state is lower, and the atom or group that gains the moment is loose, that gets the difference back as motion, having been pulled back by too high a state. Otherwise the difference is lost. Whatever comes clear of the slab is taken out of the cell, and its energy is corrected for the rest of its way by calculating it and the slab apart. The run ends 60 fs after the last atom had 1 eV or was on its way out, or at a limit of time or steps. It goes on for up to 510 fs after the hardest collision while a halogen, or a projectile heavier than He, is driven in and most of the energy is potential, since it may then rebound. If a bond has changed, an atom other than H is over 2 Å from its place, or the slab has gained or lost an atom, it's then relaxed with its back held, which is a sudden quench.", "surface": "The slab was cut from the bulk crystal, with 5 atomic layers. The lowest 2 are held at the bulk's places. For this impact it was repeated sideways, to 1.75 times the area. The cell is Cu₁₄₀, over 177 Å², and 7.1 Å thick. Here only 28 atoms count as its back, and the rest are free.", "known_errors": "This is one trajectory, and no yield or mean. The first collision changes smoothly with the aim and the energy, but what leaves and what damage stays can change wholly with a shift of a few tenths of an Å, as a real surface's vibrations would bring. The surface is undamaged, where one under a plasma is soon disordered. The electrons stay in their ground state, so an ion's neutralisation energy and any heating of the electrons are left out. Along the part of its path that lies no more than 1 Å outside the slab, Lindhard and Scharff's formula puts the projectile's loss to them at 0.8 eV (3% of its energy), which is only a rough guide for so slow an atom. The usual cells' sizes and frictions were tested with the learned potential NEP89 and a ZBL repulsion, on 780 impacts of Ar at 25 to 75 eV on 13 surfaces, against cells of about 800 to 1,500 atoms, which for the amorphous ones were wider but no deeper. The projectile's fate was the same in 97%, and the energy that it kept differed by a mean 0.4% of the impact's. Where either cell lost an atom off its top, both lost as many in about 70%. The counts of broken bonds differed by 28% of their mean. In r²SCAN this method passed our check against measured scattering and trapping of noble gases on Pt and W, which doesn't test damage or sputtering. For Xe of 4 to 14 eV on Pt(111), the 89 of 96 trajectories that left at the measured angles lost a mean 47% of their energy, against 53% measured at 800 K (Rettner, Barker and Bethune, Phys. Rev. Lett. 67, 2183 (1991), read off a later replot). Their mean error was 11% of the loss, and 34% of its larger changes, of which 94% had the right sign. That met the mark that we had set beforehand. Of He atoms of 8, 15 and 25 eV on W(100), in a narrower cell of 64 atoms with the c(2×2) reconstruction, 0 of 32, 4 of 32, 9 of 32 weren't reflected, which a thin slab and a short run overstate, against 1%, 6%, 20% measured (van Gorkum and Kornelsen, Radiat. Eff. 52, 25 (1980)). That met the mark that we had set beforehand.", "depths": "Depths count down from the host's top, which is the highest atom of its own elements in the slab at rest, outside any loose molecule, and are negative above that. Bonds are judged by distance.", "first_atoms_near_the_line_of_flight_in_r²SCAN": [{"atom": "Cu", "depth_Å": 0.0, "off_the_line_by_Å": 0.95, "bonded_to": "8 Cu", "its_shortest_bond_Å": 2.5, "Bader_charge_e": -0.02}, {"atom": "Cu", "depth_Å": 0.0, "off_the_line_by_Å": 1.75, "bonded_to": "8 Cu", "its_shortest_bond_Å": 2.5, "Bader_charge_e": -0.02}, {"atom": "Cu", "depth_Å": 1.76, "off_the_line_by_Å": 0.91, "bonded_to": "12 Cu", "its_shortest_bond_Å": 2.5, "Bader_charge_e": 0.03}, {"atom": "Cu", "depth_Å": 1.76, "off_the_line_by_Å": 1.77, "bonded_to": "12 Cu", "its_shortest_bond_Å": 2.5, "Bader_charge_e": 0.03}], "outcome_in_r²SCAN": "The Ar is reflected, and keeps 3.29 eV (13.2% of its energy). Nothing else leaves within 213 fs. No bond is left broken or new.", "the_trajectory_in_r²SCAN": {"fs": 213, "steps": 75, "the_projectile's_greatest_depth_Å": -0.47, "its_closest_approaches_Å": {"Cu": 1.5}, "what_came_clear": [{"what": "Ar", "through": "the top", "clear_after_fs": 156, "kinetic_energy_far_away_eV": 3.29, "degrees_from_the_normal": 12, "turned_by_degrees": 168, "cost_of_the_rest_of_its_way_when_taken_out_eV": 0.02}], "greatest_kinetic_energy_of_one_of_the_slab's_atoms_eV": {"Cu": {"in_the_trajectory": 9.19, "from_a_head-on_collision_of_two_free_atoms": 23.7}}, "where_the_energy_is_at_the_end_eV": {"the_motion_of_all_that_left": 3.29, "the_motion_of_all_that_stayed": 5.93, "potential_energy": 6.44, "taken_up_by_friction": 9.27, "lost_by_the_total's_error": 0.07}, "some_steps": {"columns": ["fs", "the projectile's depth, Å", "its kinetic energy, eV", "its nearest atom, Å", "the slab's kinetic energy, eV", "the potential energy, eV"], "rows": [[1.2, -3.87, 25.03, "Cu 3.98", 0.0, -0.03], [7.1, -3.22, 24.98, "Cu 3.36", 0.0, -0.02], [13.0, -2.57, 24.78, "Cu 2.74", 0.0, 0.16], [19.0, -1.92, 23.73, "Cu 2.14", 0.01, 1.17], [25.3, -1.28, 17.79, "Cu 1.62", 0.32, 6.78], [29.9, -0.92, 9.41, "Cu 1.50", 3.61, 11.96], [35.8, -0.66, 6.83, "Cu 1.75", 9.51, 8.49], [48.7, -0.47, 3.55, "Cu 1.90", 9.18, 12.18], [87.3, -1.41, 3.04, "Cu 2.58", 11.61, 10.2], [103.9, -2.05, 3.29, "Cu 2.98", 9.43, 11.42], [120.1, -2.69, 3.33, "Cu 3.39", 6.58, 12.6], [152.6, -3.96, 3.31, "Cu 4.35", 4.89, 10.5], [195.4, null, null, null, 5.7, 7.46]]}}, "the_hardest_collision": {"about": "The step with the greatest force on the projectile, before anything had left. Its potential energy counts from the slab at rest and the projectile far away, and is a single point in each method on r²SCAN's structures. ", "fs": 29.9, "depth_Å": -0.92, "nearest_atom": "Cu", "distance_Å": 1.5, "r²SCAN_force_eV_per_Å": 40.0, "the_projectile's_kinetic_energy_eV": 9.41, "potential_energy_eV": {"r²SCAN": 11.96, "r²SCAN+rVV10": 11.74, "PBEsol": 11.31, "RPBE": 13.1}, "the_methods'_spread": "1.79 eV, which is 7% of the impact's energy"}, "tests": [{"test": "The whole impact again in PBEsol, on the slab relaxed in that at the same lattice", "outcome": "The Ar is reflected, and keeps 2.89 eV (11.5% of its energy). Nothing else leaves within 221 fs. No bond is left broken or new.", "the_projectile's_greatest_depth_Å": -0.44, "the_fastest_recoil_eV": 9.24}, {"test": "The whole impact again in RPBE, on the slab relaxed in that at the same lattice", "outcome": "The Ar is reflected, and keeps 3.57 eV (14.3% of its energy). Nothing else leaves within 206 fs. No bond is left broken or new.", "the_projectile's_greatest_depth_Å": -0.49, "the_fastest_recoil_eV": 9.23}], "starting_structure": {"about": "36 atoms at and beneath the first contact, relaxed in r²SCAN. All places are in Cartesian Å, with x and y from the aim, and z from the host's top. The line of flight crosses x = y = 0 at z = 2.00.", "cell": [[5.035, 12.588, 0.0], [-10.07, 10.07, 0.0], [0.0, 0.0, 21.1]], "atoms": ["Cu 0.83 0.46 0.00", "Cu -1.69 0.46 0.00", "Cu 0.83 -2.06 0.00", "Cu -1.69 -2.06 0.00", "Cu 0.83 2.97 0.00", "Cu 3.35 0.46 0.00", "Cu -1.69 2.97 0.00", "Cu 3.35 -2.06 0.00", "Cu -4.21 0.46 0.00", "Cu 3.35 2.97 0.00", "Cu 0.83 -4.58 0.00", "Cu -4.21 -2.06 0.00", "Cu -1.69 -4.58 0.00", "Cu -4.21 2.97 0.00", "Cu -0.43 -0.80 -1.76", "Cu -0.43 1.71 -1.76", "Cu 2.09 -0.80 -1.76", "Cu 2.09 1.71 -1.76", "Cu -2.95 -0.80 -1.76", "Cu -0.43 -3.32 -1.76", "Cu -2.95 1.71 -1.76", "Cu 2.09 -3.32 -1.76", "Cu -0.43 4.23 -1.76", "Cu -2.95 -3.32 -1.76", "Cu 4.61 -0.80 -1.76", "Cu 2.09 4.23 -1.76", "Cu 4.61 1.71 -1.76", "Cu 0.83 0.46 -3.56", "Cu -1.69 0.46 -3.56", "Cu 0.83 -2.06 -3.56", "Cu -1.69 -2.06 -3.56", "Cu 0.83 2.97 -3.56", "Cu 3.35 0.46 -3.56", "Cu -1.69 2.97 -3.56", "Cu 3.35 -2.06 -3.56", "Cu -0.43 -0.80 -5.37"]}, "run_times": ["r²SCAN relaxation in VASP (140 atoms): 7,047 s on 32 vCPUs (Intel Xeon).", "single points of a free atom or molecule in VASP, in several spin states (r²SCAN) (1 atoms): 32 s on 16 vCPUs (AMD EPYC).", "a leg of a r²SCAN trajectory in VASP (141 atoms): 10,673 s on 32 vCPUs (Intel Xeon).", "single points in VASP (r²SCAN, r²SCAN+rVV10, PBEsol, RPBE), 2 runs (140 to 141 atoms): 1,626 to 2,018 s each on 32 vCPUs (Intel Xeon).", "single points of a free atom or molecule in VASP, in several spin states (r²SCAN, r²SCAN+rVV10, PBEsol, RPBE) (1 atoms): 54 s on 16 vCPUs (AMD EPYC).", "r²SCAN relaxation in VASP, after an impact (140 atoms): 6,399 s on 32 vCPUs (Intel Xeon).", "r²SCAN single point in VASP, with Bader's charges by critic2 (140 atoms): 753 s on 32 vCPUs (Intel Xeon).", "PBEsol relaxation in VASP (140 atoms): 2,023 s on 32 vCPUs (AMD EPYC).", "single points of a free atom or molecule in VASP, in several spin states (PBEsol) (1 atoms): 13 s on 16 vCPUs (AMD EPYC).", "a leg of a PBEsol trajectory in VASP (141 atoms): 9,062 s on 32 vCPUs (Intel Xeon).", "PBEsol relaxation in VASP, after an impact (140 atoms): 1,219 s on 32 vCPUs (AMD EPYC).", "RPBE relaxation in VASP (140 atoms): 1,956 s on 32 vCPUs (AMD EPYC).", "single points of a free atom or molecule in VASP, in several spin states (RPBE) (1 atoms): 24 s on 16 vCPUs (AMD EPYC).", "a leg of a RPBE trajectory in VASP (141 atoms): 8,493 s on 32 vCPUs (Intel Xeon).", "RPBE relaxation in VASP, after an impact (140 atoms): 2,127 s on 32 vCPUs (Intel Xeon)."]}